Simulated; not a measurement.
{"formula": "Ca3AuAl3", "space_group": "C2/m", "property": "Mössbauer parameters", "of": {"nucleus": "197Au"}, "method": {"name": "r²SCAN", "program": "dft", "known_error": "Those of linear gold(I) were 11 to 38% too small, and those of square-planar gold(III) up to 1.9 mm/s off, most of all where the measured one is near zero."}, "notes": ["Spin–orbit coupling is left out, which can move the gradients at and beside Au. In our tests it moved some heavy elements' by next to nothing, and Bi's in Bi₂Se₃ by over half.", "The line was fitted to shifts from −1.47 to +2.45 mm/s, so one outside that range may be further off."], "structure": {"cell": {"a": 11.115, "b": 4.547, "c": 15.009, "beta": 110.13}, "sites": [["Ca", "4i", 0.0249, 0, 0.3831], ["Ca", "4i", 0.1064, 0, 0.922], ["Ca", "4i", 0.2492, 0, 0.2322], ["Au", "4i", 0.2544, 0, 0.6062], ["Al", "4i", 0.3493, 0, 0.4621], ["Al", "4i", 0.3998, 0, 0.9217], ["Al", "4i", 0.4514, 0, 0.7625]], "relaxed_in": "r²SCAN", "starting_structure": "a calculated one from the Alexandria database"}, "values": {"sites": {"Au": {"isomer_shift_mm_per_s": null, "quadrupole_splitting_mm_per_s": 1.81, "Vzz_1e21_V_per_m2": 17.0, "asymmetry": 0.11, "Vzz_axis": "towards a neighbouring Al"}}}, "ground_state": {"method": "r²SCAN", "program": "dft", "energy_above_hull_meV_per_atom": 62, "magnetic_order": "none"}, "notes_on_the_results": {"notes": ["The parameters are for atoms at rest. Velocities are for the γ ray of 77.3 keV. The splitting has the sign of eQVzz, for the ground level's tabulated quadrupole moment Q of +547 mb (Stone, IAEA, INDC(NDS)-0833, 2021).", "At Au the isomer shift comes out as +5.10 mm/s.", "By Löwdin's projections in the DFT code, Au's d orbitals hold 9.58 electrons, and dxy + dx²−y² − (dxz + dyz)/2 − dz² is −0.02, with z along the axis of Vzz. These counts move charge from anions to cations, so they compare only between sites with like neighbours, and to about 0.03 electron. A positive imbalance makes Vzz more positive, but uneven p orbitals, which aren't counted, often outweigh it.", "The isomer shift is against a source in Pt, from the density at the nucleus by a straight line that is fitted to the measured shifts of 12 sites. It misses those by nearly a fifth of their range, so the shift isn't given as a value."]}, "run_times": {"this_property": ["r²SCAN single point with electric field gradients (14 atoms, 576 k-points): 97 s on 4 vCPUs (Intel Xeon).", "r²SCAN single point with electric field gradients on a coarser k-mesh as a check (14 atoms, 288 k-points): 1.8 min on 4 vCPUs (Intel Xeon).", "r²SCAN single point (14 atoms, 288 k-points): 14 s on 16 vCPUs (AMD EPYC).", "Together these used 18 vCPU-minutes."]}}